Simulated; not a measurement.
{"formula": "Co23B6", "space_group": "Fm-3m", "property": "Raman spectrum", "method": {"name": "harmonic modes at Γ, from force constants by displacements in r²SCAN", "program": "The DFT code, with our own scripts for the modes and their symmetries", "known_error": "In our tests on 8 metals, half of 23 measured Raman lines were met within 2.1%, but three were 13 to 15% off."}, "notes": ["Only a few kinds of bond are examined in naming a mode's motion, so it may also stretch others.", "The lines' areas aren't calculated.", "Scattering by magnons is left out.", "The k-points can move a metal's low modes far: in our tests a denser mesh raised one by half in one metal, and made a large imaginary one real in another.", "The remaining notes are on the crystal's structure and ground state.", "r²SCAN puts the magnetic metals Cr, Fe and Co too low in energy beside many of their compounds, so one that has been made can seem unstable, most of all where that element is among its competing phases.", "r²SCAN can give a metal moments that are too large, or that the real one lacks, and can choose the wrong order."], "caution": "Some of these results are doubtful; see the notes after them.", "structure": {"cell": {"a": 10.373}, "sites": [["Co", "4a", 0, 0, 0], ["Co", "8c", 0.25, 0.25, 0.25], ["Co", "32f", 0.3798, 0.3798, 0.3798], ["Co", "48h", 0, 0.1706, 0.1706], ["B", "24e", 0.2759, 0, 0]], "relaxed_in": "r²SCAN", "starting_structure": "a measured one from the Crystallography Open Database"}, "values": {"lines_allowed_by_symmetry": 13, "strongest_line_cm-1": null, "strongest_line_percent_of_area": null, "strongest_line_efficiency_1e-9_per_cm_per_sr": null, "total_efficiency_1e-9_per_cm_per_sr": null, "lines": [{"frequency_cm-1": 117, "symmetry": "T2g", "kinetic_energy_and_motion": "Co 100%"}, {"frequency_cm-1": 181, "symmetry": "Eg", "kinetic_energy_and_motion": "Co 90%"}, {"frequency_cm-1": 185, "symmetry": "T2g", "kinetic_energy_and_motion": "Co 100%"}, {"frequency_cm-1": 241, "symmetry": "T2g", "kinetic_energy_and_motion": "Co 99%"}, {"frequency_cm-1": 242, "symmetry": "A1g", "kinetic_energy_and_motion": "Co 96%"}, {"frequency_cm-1": 267, "symmetry": "T2g", "kinetic_energy_and_motion": "Co 99%"}, {"frequency_cm-1": 276, "symmetry": "Eg", "kinetic_energy_and_motion": "Co 97%"}, {"frequency_cm-1": 281, "symmetry": "A1g", "kinetic_energy_and_motion": "Co 99%"}, {"frequency_cm-1": 290, "symmetry": "T2g", "kinetic_energy_and_motion": "Co 99%"}, {"frequency_cm-1": 308, "symmetry": "Eg", "kinetic_energy_and_motion": "Co 100%"}, {"frequency_cm-1": 476, "symmetry": "A1g", "kinetic_energy_and_motion": "B 96%; stretches Co–B"}, {"frequency_cm-1": 483, "symmetry": "Eg", "kinetic_energy_and_motion": "B 87%; stretches Co–B"}, {"frequency_cm-1": 551, "symmetry": "T2g", "kinetic_energy_and_motion": "B 97%; stretches Co–B"}], "optical_modes_by_where_symmetry_allows_them": {"Raman": "3A1g + 4Eg + 6T2g", "infrared": "8T1u", "neither Raman nor infrared": "A2g + 2A2u + 2Eu + 4T1g + 4T2u"}}, "ground_state": {"method": "r²SCAN", "program": "dft", "energy_above_hull_meV_per_atom": 34, "magnetic_order": "ferromagnetic"}, "notes_on_the_results": {"notes": ["In r²SCAN the crystal has no gap, so any laser would be in resonance.", "A separate calculation of its harmonic spectrum, by frozen waves, found no imaginary mode at its own wavevectors."]}, "run_times": {"this_property": ["r²SCAN finite-difference Γ-point phonons with their ground state (29 atoms, 7×7×7 k-mesh, spin-polarised): 37 min on 16 vCPUs (AMD EPYC)."]}}